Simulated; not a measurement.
{"formula": "Ba6Sb2PI3", "space_group": "C2/m", "property": "Mössbauer parameters", "of": {"nucleus": "121Sb"}, "method": {"name": "r²SCAN+rVV10", "program": "dft", "known_error": "In our tests its isomer shifts missed 16 measured ones by 0.5 mm/s on average, and its quadrupole couplings missed 83 measured ones of various elements, three of them Sb's, by 10% in the median."}, "notes": ["The parameters are for atoms at rest. Velocities are for the γ ray of 37.13 keV. The coupling is eQVzz, for the ground level's tabulated quadrupole moment Q of −543 mb (Stone, IAEA, INDC(NDS)-0833, 2021).", "The isomer shift is against InSb, from the density at the nucleus by a straight line that is fitted to the measured shifts of 16 sites. In our tests that line put InSb itself at +0.47 mm/s, and not at zero. How well it ranks similar crystals hasn't been tested.", "Spin–orbit coupling is left out, which can move the gradients at and beside Sb and I. In our tests it moved some heavy elements' by next to nothing, and Bi's in Bi₂Se₃ by over half.", "The remaining notes are on the crystal's structure and ground state.", "Without spin–orbit coupling, a narrow gap in r²SCAN+rVV10 of a compound of Sb, Te, Hg or Tl can be too wide as well as too narrow."], "structure": {"cell": {"a": 8.563, "b": 14.824, "c": 8.701, "beta": 109.18}, "sites": [["Ba", "4i", 0.246, 0, 0.788], ["Ba", "8j", 0.2293, 0.1586, 0.212], ["Sb", "4g", 0, 0.3335, 0], ["P", "2a", 0, 0, 0], ["I", "2d", 0, 0.5, 0.5], ["I", "4h", 0, 0.1694, 0.5]], "relaxed_in": "r²SCAN+rVV10", "starting_structure": "a calculated one from the Alexandria database"}, "values": {"sites": {"Sb": {"isomer_shift_mm_per_s": 1.16, "quadrupole_coupling_mm_per_s": -2.06, "Vzz_1e21_V_per_m2": 4.71, "asymmetry": 0.0, "Vzz_axis": "at 59° to its shortest bond (to Ba)"}}}, "ground_state": {"method": "r²SCAN+rVV10", "program": "dft", "energy_above_hull_meV_per_atom": 6, "magnetic_order": "none"}, "notes_on_the_results": {"notes": ["By Löwdin's projections, Sb's valence shell holds 1.52 s and 4.06 p electrons, of which the p orbital along the axis of Vzz holds 1.37 electrons, and the two across it 1.34 each on average. These counts move charge from anions to cations, so they compare only between sites with like neighbours, and to about 0.03 electron. In our tests an imbalance of under 0.2 electron followed the gradient poorly. In a few test crystals an s electron was worth about −19 mm/s of shift, and a p electron +1."]}, "run_times": {"this_property": ["r²SCAN+rVV10 single point with electric field gradients (12 atoms, 84 k-points): 6 s on 16 vCPUs (AMD EPYC).", "r²SCAN+rVV10 single point (12 atoms, 84 k-points): 17 s on 16 vCPUs (Intel Xeon).", "Together these used 6.1 vCPU-minutes."]}}